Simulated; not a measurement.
{"material": "amorphous HfTiO₄ on InAs", "family": "amorphous insulators on silicon, germanium and other cubic channels", "design": {"channel": "InAs", "host": "Ti", "guest": "Hf", "share": 0.5, "nitrogen": 0}, "what": "one periodic stack of amorphous HfTiO₄ and InAs(001), with two interfaces", "formula": "Hf25In48Ti25As40O112", "method": "A stack is periodic, with two abrupt interfaces on InAs(001), and has no native oxide, interlayer, hydrogen or fixed charge. Both of the channel's faces end in In. The insulator has just enough extra anions to take the electrons of the faces' cut bonds. The insulator was melted and quenched between the faces by the learned potential PET-MAD, with every mass set to 25 u, under restraints that keep the channel whole, its back bonds free of anions, the anions apart and the film unpolarised. Then r²SCAN relaxed it for up to about eight steps at one k-point, with the channel's inner planes held, and lined up the two sides by the potentials at their atoms. The insulator's edges are medians over 6 cells of the glass alone, which PET-MAD quenched and r²SCAN relaxed. They are from PBE0 with 1/ε∞ of exact exchange, in one snapshot of PET-MAD's zero-point and 300 K vibrations. The channel's edges are HSE06's at r²SCAN's lattice, with the valence edge raised as spin–orbit coupling raises r²SCAN's. The code is our DFT code, but for the channel's lattice and spin–orbit shift and the glass's ε∞, which are VASP's.", "check_against_measurements": {"summary": "This method failed its check, against internal photoemission from one group on 12 channels and photoemission from seven groups on silicon. Between channels, a change in the insulator's conduction edge over the channel's valence edge was 0.68 eV off (root mean square), where 0.5 was allowed and predicting no change gives 0.70. A change of insulator was 0.69 eV off for electrons, against 0.64, and 0.87 for holes, against 0.92. Without silica, both were about twice as far off as predicting no change. Against internal photoemission, the conduction edges of insulators other than silica lay 0.5 eV too low on silicon, on average, and 0.5 eV too high on germanium. Barriers for holes were 0.7 eV too high on average, and Al₂O₃'s and HfO₂'s on silicon 0.9 to 2.3 eV too high. Nine of the alloy channels weren't compared, SiGe among them. The channel's gap, which the barrier for electrons subtracts, is unchecked, as are the density, the permittivity and the bonds.", "properties": {}}, "caveats": ["The potential feels no long-range field, and it sets where the ions near the interface end up, and so the interface's dipole. Melting eight pairs again in r²SCAN moved their mean barriers by up to 0.7 eV, and the standard errors leave that out.", "A stack has a gap if r²SCAN gives it over 0.3 eV at its one k-point. The others are averaged in, and the mean is unsound if they are the majority.", "By our own rule, a cell is partly crystallised if its cations' strongest Bragg peak is over half a perfect crystal's. Glassy ones have 0.15 to 0.4 of it, and some lie between.", "The hybrid's gaps of these glasses can miss those of real films by about 2 eV either way. Silica's is 9.9 eV against a measured 8.9 (Afanas'ev and Stesmans, 2000)."], "this_stack": {"electron_barrier_ev": 2.61, "hole_barrier_ev": 2.281, "r2scan_gap_at_one_k_point_ev": 1.236}, "mean_of_all_stacks": {"electron_barrier_ev": 2.378, "hole_barrier_ev": 2.516, "percent_with_a_gap": 100.0}, "partly_crystallised": false, "strongest_bragg_peak_of_the_cations": 0.189, "mean_atom_of_the_channel_faces": {"bonds_to_insulator_anions": 2.5, "bonds_to_insulator_cations": 0.125, "bonds_along_the_face": 0.0, "share_with_under_four_bonds": 0.0}, "largest_force_left_ev_angstrom": 0.095, "quench_ps": 13.8, "structure_from_learned_potential": {"lattice_angstrom": [[12.219, 0.0, 0.0], [0.0, 12.219, 0.0], [0.0, 0.0, 32.506]], "sites_fractional": [["In", 0.0373, 0.0472, 0.4742], ["In", 0.2567, 0.2366, 0.4791], ["In", 0.0351, 0.5179, 0.4589], ["In", 0.2732, 0.7653, 0.4584], ["In", 0.4851, 0.0235, 0.4824], ["In", 0.7338, 0.2135, 0.4765], ["In", 0.5055, 0.5286, 0.4628], ["In", 0.7288, 0.7602, 0.4618], ["As", 0.1343, 0.3604, 0.4232], ["As", 0.3748, 0.1273, 0.4227], ["As", 0.1281, 0.8947, 0.4246], ["As", 0.38, 0.6319, 0.4112], ["As", 0.6265, 0.3691, 0.4299], ["As", 0.8819, 0.1311, 0.4262], ["As", 0.6173, 0.9034, 0.4223], ["As", 0.8731, 0.6289, 0.4243], ["In", 1.0, 0.2532, 0.3753], ["In", 0.2552, 0.0049, 0.3743], ["In", 0.0024, 0.7567, 0.3774], ["In", 0.2464, 0.4948, 0.3745], ["In", 0.5016, 0.253, 0.3769], ["In", 0.7577, 0.0052, 0.3759], ["In", 0.5147, 0.7649, 0.3735], ["In", 0.7498, 0.4969, 0.3776], ["As", 0.125, 0.125, 0.3289], ["As", 0.375, 0.375, 0.3289], ["As", 0.125, 0.625, 0.3289], ["As", 0.375, 0.875, 0.3289], ["As", 0.625, 0.125, 0.3289], ["As", 0.875, 0.375, 0.3289], ["As", 0.625, 0.625, 0.3289], ["As", 0.875, 0.875, 0.3289], ["In", 0.0, 0.0, 0.2819], ["In", 0.25, 0.25, 0.2819], ["In", 0.0, 0.5, 0.2819], ["In", 0.25, 0.75, 0.2819], ["In", 0.5, 0.0, 0.2819], ["In", 0.75, 0.25, 0.2819], ["In", 0.5, 0.5, 0.2819], ["In", 0.75, 0.75, 0.2819], ["As", 0.125, 0.375, 0.2349], ["As", 0.375, 0.125, 0.2349], ["As", 0.125, 0.875, 0.2349], ["As", 0.375, 0.625, 0.2349], ["As", 0.625, 0.375, 0.2349], ["As", 0.875, 0.125, 0.2349], ["As", 0.625, 0.875, 0.2349], ["As", 0.875, 0.625, 0.2349], ["In", 0.0, 0.25, 0.1879], ["In", 0.25, 0.0, 0.1879], ["In", 0.0, 0.75, 0.1879], ["In", 0.25, 0.5, 0.1879], ["In", 0.5, 0.25, 0.1879], ["In", 0.75, 0.0, 0.1879], ["In", 0.5, 0.75, 0.1879], ["In", 0.75, 0.5, 0.1879], ["As", 0.125, 0.125, 0.141], ["As", 0.375, 0.375, 0.141], ["As", 0.125, 0.625, 0.141], ["As", 0.375, 0.875, 0.141], ["As", 0.625, 0.125, 0.141], ["As", 0.875, 0.375, 0.141], ["As", 0.625, 0.625, 0.141], ["As", 0.875, 0.875, 0.141], ["In", 0.9924, 0.0039, 0.0928], ["In", 0.25, 0.2502, 0.0942], ["In", 0.9891, 0.5127, 0.0935], ["In", 0.2392, 0.7532, 0.0926], ["In", 0.4936, 0.0054, 0.0943], ["In", 0.7448, 0.2553, 0.0938], ["In", 0.4997, 0.4985, 0.0947], ["In", 0.7478, 0.7537, 0.0935], ["As", 0.1156, 0.3796, 0.0511], ["As", 0.3726, 0.1266, 0.0465], ["As", 0.0974, 0.8645, 0.0448], ["As", 0.367, 0.6196, 0.0497], ["As", 0.6141, 0.3693, 0.0455], ["As", 0.8649, 0.1311, 0.0455], ["As", 0.6185, 0.8805, 0.0477], ["As", 0.8677, 0.6376, 0.0418], ["In", 0.0083, 0.2467, 0.0036], ["In", 0.2289, 0.0007, 0.0089], ["In", 0.9614, 0.7791, 0.9849], ["In", 0.2719, 0.4646, 0.0074], ["In", 0.4966, 0.2407, 0.9945], ["In", 0.7293, 0.0138, 0.9999], ["In", 0.4762, 0.7636, 0.0076], ["In", 0.7178, 0.5211, 0.0051], ["O", 0.1441, 0.419, 0.7994], ["O", 0.4106, 0.0509, 0.7474], ["O", 0.3203, 0.3911, 0.4937], ["Ti", 0.4498, 0.5117, 0.6175], ["O", 0.7458, 0.5632, 0.5382], ["O", 0.4001, 0.9534, 0.9057], ["O", 0.2089, 0.8554, 0.6358], ["Ti", 0.3205, 0.4875, 0.5337], ["O", 0.239, 0.7811, 0.5224], ["Ti", 0.935, 0.9489, 0.7154], ["O", 0.4303, 0.7562, 0.5765], ["O", 0.667, 0.0651, 0.5001], ["O", 0.4293, 0.8473, 0.4885], ["O", 0.4666, 0.1549, 0.6163], ["Ti", 0.1073, 0.1419, 0.9318], ["Hf", 0.2855, 0.3315, 0.8125], ["O", 0.1835, 0.9565, 0.9407], ["O", 0.3496, 0.8828, 0.9944], ["Hf", 0.1457, 0.0387, 0.7892], ["O", 0.8148, 0.7803, 0.5173], ["O", 0.7052, 0.2923, 0.8875], ["Hf", 0.1893, 0.5632, 0.8289], ["O", 0.1161, 0.1176, 0.9891], ["Ti", 0.9194, 0.1924, 0.7622], ["Ti", 0.1331, 0.6726, 0.5301], ["O", 0.8306, 0.8953, 0.9689], ["O", 0.0997, 0.6009, 0.8786], ["O", 0.9203, 0.1937, 0.581], ["Ti", 0.8383, 0.8359, 0.6331], ["O", 0.047, 0.9041, 0.6808], ["O", 0.1564, 0.6318, 0.4747], ["O", 0.9127, 0.9319, 0.8492], ["O", 0.4855, 0.2512, 0.9275], ["O", 0.6793, 0.3853, 0.6136], ["Hf", 0.3277, 0.0928, 0.8788], ["O", 0.5144, 0.7426, 0.6639], ["O", 0.6936, 0.696, 0.8097], ["O", 0.7988, 0.9162, 0.5819], ["Ti", 0.6771, 0.2155, 0.7235], ["Ti", 0.312, 0.1477, 0.73], ["O", 0.2573, 0.1925, 0.926], ["O", 0.9867, 0.5307, 0.5221], ["Hf", 0.09, 0.9307, 0.8874], ["Ti", 0.3977, 0.8985, 0.7353], ["O", 0.3513, 0.2508, 0.8598], ["O", 0.1096, 0.8987, 0.8255], ["O", 0.2785, 0.4495, 0.8594], ["O", 0.0774, 0.5692, 0.6351], ["Ti", 0.0384, 0.4627, 0.7543], ["Ti", 0.5906, 0.085, 0.635], ["O", 0.3162, 0.5169, 0.721], ["O", 0.6931, 0.0024, 0.9022], ["O", 0.648, 0.9213, 0.8204], ["Hf", 0.7482, 0.5367, 0.5999], ["O", 0.2442, 0.1945, 0.7803], ["Ti", 0.4966, 0.7465, 0.5195], ["O", 0.5129, 0.0879, 0.8673], ["O", 0.2299, 0.8206, 0.879], ["O", 0.1517, 0.0829, 0.8752], ["Ti", 0.246, 0.6952, 0.7478], ["O", 0.2867, 0.6848, 0.8117], ["O", 0.543, 0.5347, 0.7088], ["Ti", 0.7982, 0.2744, 0.5833], ["Ti", 0.1351, 0.5896, 0.9351], ["O", 0.9895, 0.8156, 0.917], ["O", 0.5776, 0.5907, 0.6039], ["O", 0.177, 0.6904, 0.6954], ["Ti", 0.7425, 0.4366, 0.8974], ["O", 0.8992, 0.6212, 0.5863], ["Ti", 0.5338, 0.6911, 0.7133], ["Hf", 0.0808, 0.7471, 0.6448], ["Hf", 0.3462, 0.2671, 0.6422], ["O", 0.5939, 0.9398, 0.6186], ["O", 0.9738, 0.0333, 0.9174], ["O", 0.6911, 0.1297, 0.5957], ["O", 0.1018, 0.4439, 0.7079], ["O", 0.7589, 0.2866, 0.532], ["O", 0.92, 0.7269, 0.67], ["O", 0.7574, 0.5303, 0.6669], ["O", 0.34, 0.5897, 0.6349], ["O", 0.2615, 0.8494, 0.7646], ["O", 0.9323, 0.0944, 0.7179], ["Hf", 0.2809, 0.823, 0.5815], ["O", 0.4314, 0.7349, 0.9447], ["Hf", 0.0275, 0.4826, 0.5844], ["O", 0.5911, 0.6723, 0.4829], ["O", 0.3621, 0.2888, 0.71], ["O", 0.1858, 0.0523, 0.7283], ["O", 0.6091, 0.8237, 0.546], ["O", 0.4348, 0.85, 0.8307], ["O", 0.768, 0.1856, 0.7667], ["Hf", 0.1856, 0.9977, 0.6665], ["O", 0.961, 0.3317, 0.758], ["O", 0.3457, 0.9192, 0.6877], ["O", 0.99, 0.6195, 0.9473], ["Hf", 0.6412, 0.4106, 0.6745], ["O", 0.107, 0.0809, 0.6237], ["O", 0.5028, 0.0203, 0.5494], ["O", 0.3619, 0.3437, 0.9812], ["O", 0.6927, 0.7003, 0.7268], ["O", 0.2891, 0.0069, 0.8256], ["O", 0.8447, 0.8636, 0.7607], ["O", 0.272, 0.2052, 0.5884], ["O", 0.8323, 0.5521, 0.8728], ["O", 0.0145, 0.1315, 0.7981], ["O", 0.4122, 0.5999, 0.5149], ["O", 0.6321, 0.1319, 0.9689], ["O", 0.6181, 0.1105, 0.6881], ["Hf", 0.6861, 0.8292, 0.7738], ["O", 0.6007, 0.6219, 0.9782], ["O", 0.2067, 0.4615, 0.9458], ["Ti", 0.9214, 0.8659, 0.5498], ["Hf", 0.662, 0.992, 0.5562], ["Ti", 0.3725, 0.1022, 0.5677], ["Hf", 0.5246, 0.6141, 0.9254], ["Hf", 0.6151, 0.1648, 0.907], ["O", 0.9728, 0.9837, 0.5274], ["O", 0.3955, 0.714, 0.7348], ["Ti", 0.2914, 0.8419, 0.8262], ["O", 0.2429, 0.3857, 0.6424], ["O", 0.5848, 0.7461, 0.8853], ["O", 0.9174, 0.555, 0.7445], ["O", 0.8005, 0.7648, 0.8888], ["O", 0.0251, 0.2589, 0.9392], ["Ti", 0.4281, 0.4206, 0.7285], ["O", 0.2908, 0.1323, 0.6706], ["O", 0.5498, 0.8486, 0.7391], ["Hf", 0.3047, 0.8398, 0.9364], ["O", 0.3707, 0.1461, 0.5144], ["O", 0.1329, 0.6066, 0.7702], ["O", 0.0047, 0.7462, 0.5269], ["Hf", 0.0875, 0.1795, 0.5763], ["O", 0.2069, 0.7022, 0.9533], ["O", 0.087, 0.3375, 0.5823], ["O", 0.5763, 0.3275, 0.7259], ["O", 0.7526, 0.2936, 0.6874], ["O", 0.4764, 0.3925, 0.6533], ["Hf", 0.5773, 0.7709, 0.6097], ["O", 0.8743, 0.4146, 0.5927], ["O", 0.1228, 0.1602, 0.5119], ["Hf", 0.8437, 0.9324, 0.9076], ["O", 0.9688, 0.7207, 0.8273], ["Hf", 0.3421, 0.3522, 0.9173], ["O", 0.4014, 0.4293, 0.575], ["Hf", 0.211, 0.5216, 0.6712], ["Ti", 0.9619, 0.8573, 0.8055], ["Ti", 0.7019, 0.6702, 0.8628], ["O", 0.7331, 0.7276, 0.6223], ["Hf", 0.9426, 0.6717, 0.8856], ["O", 0.8166, 0.9212, 0.6759], ["Hf", 0.829, 0.6322, 0.7057], ["O", 0.4072, 0.3977, 0.7823], ["O", 0.1513, 0.7174, 0.5871], ["Ti", 0.8724, 0.6348, 0.5321], ["O", 0.4317, 0.488, 0.9213], ["O", 0.0324, 0.9293, 0.7602], ["Hf", 0.5483, 0.9215, 0.8676], ["O", 0.7622, 0.4479, 0.9494], ["O", 0.9741, 0.8358, 0.6043], ["O", 0.2887, 0.9817, 0.5732], ["O", 0.6316, 0.537, 0.8839], ["O", 0.1827, 0.5308, 0.5516]]}, "structure_after_r2scan": {"lattice_angstrom": [[12.219, 0.0, 0.0], [0.0, 12.219, 0.0], [0.0, 0.0, 32.506]], "sites_fractional": [["In", 0.0466, 0.0459, 0.4751], ["In", 0.2702, 0.2314, 0.48], ["In", 0.0417, 0.5153, 0.4594], ["In", 0.2798, 0.763, 0.4576], ["In", 0.4959, 0.018, 0.4839], ["In", 0.74, 0.209, 0.478], ["In", 0.5082, 0.5219, 0.4641], ["In", 0.7359, 0.7525, 0.4634], ["As", 0.1414, 0.3567, 0.4243], ["As", 0.381, 0.1194, 0.4233], ["As", 0.1314, 0.8917, 0.425], ["As", 0.3865, 0.6273, 0.4117], ["As", 0.6297, 0.3643, 0.4311], ["As", 0.888, 0.1284, 0.4271], ["As", 0.6239, 0.8985, 0.4241], ["As", 0.8777, 0.624, 0.4238], ["In", 0.0022, 0.2548, 0.3762], ["In", 0.2547, 0.0043, 0.3745], ["In", 0.0031, 0.7563, 0.3777], ["In", 0.2475, 0.4952, 0.3752], ["In", 0.5016, 0.2522, 0.3777], ["In", 0.7589, 0.0053, 0.3769], ["In", 0.5159, 0.7655, 0.3743], ["In", 0.749, 0.4949, 0.378], ["As", 0.125, 0.125, 0.3289], ["As", 0.375, 0.375, 0.3289], ["As", 0.125, 0.625, 0.3289], ["As", 0.375, 0.875, 0.3289], ["As", 0.625, 0.125, 0.3289], ["As", 0.875, 0.375, 0.3289], ["As", 0.625, 0.625, 0.3289], ["As", 0.875, 0.875, 0.3289], ["In", 0.0, 0.0, 0.2819], ["In", 0.25, 0.25, 0.2819], ["In", 0.0, 0.5, 0.2819], ["In", 0.25, 0.75, 0.2819], ["In", 0.5, 0.0, 0.2819], ["In", 0.75, 0.25, 0.2819], ["In", 0.5, 0.5, 0.2819], ["In", 0.75, 0.75, 0.2819], ["As", 0.125, 0.375, 0.2349], ["As", 0.375, 0.125, 0.2349], ["As", 0.125, 0.875, 0.2349], ["As", 0.375, 0.625, 0.2349], ["As", 0.625, 0.375, 0.2349], ["As", 0.875, 0.125, 0.2349], ["As", 0.625, 0.875, 0.2349], ["As", 0.875, 0.625, 0.2349], ["In", 0.0, 0.25, 0.1879], ["In", 0.25, 0.0, 0.1879], ["In", 0.0, 0.75, 0.1879], ["In", 0.25, 0.5, 0.1879], ["In", 0.5, 0.25, 0.1879], ["In", 0.75, 0.0, 0.1879], ["In", 0.5, 0.75, 0.1879], ["In", 0.75, 0.5, 0.1879], ["As", 0.125, 0.125, 0.141], ["As", 0.375, 0.375, 0.141], ["As", 0.125, 0.625, 0.141], ["As", 0.375, 0.875, 0.141], ["As", 0.625, 0.125, 0.141], ["As", 0.875, 0.375, 0.141], ["As", 0.625, 0.625, 0.141], ["As", 0.875, 0.875, 0.141], ["In", 0.994, 0.0021, 0.0922], ["In", 0.251, 0.2493, 0.0939], ["In", 0.9916, 0.5103, 0.0933], ["In", 0.2414, 0.7515, 0.0924], ["In", 0.4958, 0.0033, 0.094], ["In", 0.7471, 0.2529, 0.0936], ["In", 0.5016, 0.4964, 0.0946], ["In", 0.751, 0.7507, 0.0931], ["As", 0.1193, 0.379, 0.0502], ["As", 0.3739, 0.1244, 0.0465], ["As", 0.0989, 0.8608, 0.0451], ["As", 0.3693, 0.6169, 0.0497], ["As", 0.6154, 0.3658, 0.0457], ["As", 0.8684, 0.1302, 0.0447], ["As", 0.6229, 0.8789, 0.0476], ["As", 0.8733, 0.636, 0.0415], ["In", 0.0132, 0.245, 0.0028], ["In", 0.2316, 0.9968, 0.0089], ["In", 0.9693, 0.775, 0.9843], ["In", 0.2791, 0.4603, 0.0068], ["In", 0.5012, 0.2344, 0.9943], ["In", 0.7349, 0.0095, 0.9994], ["In", 0.4823, 0.7588, 0.0083], ["In", 0.7224, 0.5174, 0.0064], ["O", 0.1551, 0.4121, 0.7985], ["O", 0.4238, 0.0411, 0.7494], ["O", 0.3342, 0.3881, 0.4927], ["Ti", 0.4633, 0.4989, 0.6177], ["O", 0.7542, 0.5559, 0.5397], ["O", 0.4088, 0.9489, 0.9071], ["O", 0.2222, 0.8529, 0.6349], ["Ti", 0.331, 0.48, 0.5345], ["O", 0.2472, 0.781, 0.5214], ["Ti", 0.9481, 0.9411, 0.716], ["O", 0.4397, 0.7538, 0.5776], ["O", 0.6758, 0.0599, 0.5018], ["O", 0.4393, 0.8418, 0.4897], ["O", 0.4795, 0.1448, 0.6177], ["Ti", 0.1124, 0.1373, 0.9317], ["Hf", 0.2958, 0.3261, 0.8127], ["O", 0.1907, 0.9533, 0.9415], ["O", 0.3535, 0.8774, 0.9958], ["Hf", 0.1556, 0.0352, 0.7908], ["O", 0.8259, 0.7718, 0.5176], ["O", 0.712, 0.2888, 0.8887], ["Hf", 0.196, 0.557, 0.8289], ["O", 0.1196, 0.1155, 0.9891], ["Ti", 0.9314, 0.1856, 0.7614], ["Ti", 0.1465, 0.6693, 0.5301], ["O", 0.8374, 0.8915, 0.9689], ["O", 0.108, 0.595, 0.879], ["O", 0.9354, 0.1863, 0.5822], ["Ti", 0.8514, 0.8259, 0.6334], ["O", 0.0606, 0.8949, 0.682], ["O", 0.163, 0.63, 0.4742], ["O", 0.9263, 0.925, 0.8504], ["O", 0.4907, 0.2458, 0.9274], ["O", 0.6922, 0.3762, 0.6149], ["Hf", 0.3366, 0.0873, 0.8797], ["O", 0.5302, 0.7326, 0.6658], ["O", 0.7023, 0.6878, 0.8112], ["O", 0.811, 0.9075, 0.5824], ["Ti", 0.6889, 0.204, 0.7243], ["Ti", 0.3256, 0.1382, 0.732], ["O", 0.2634, 0.1861, 0.9263], ["O", 0.9904, 0.5172, 0.5221], ["Hf", 0.0985, 0.9255, 0.8877], ["Ti", 0.4098, 0.8893, 0.737], ["O", 0.3589, 0.2452, 0.8604], ["O", 0.1212, 0.8918, 0.826], ["O", 0.2838, 0.4426, 0.8598], ["O", 0.0943, 0.5629, 0.6339], ["Ti", 0.0499, 0.4562, 0.7533], ["Ti", 0.6033, 0.074, 0.6364], ["O", 0.3284, 0.5054, 0.721], ["O", 0.7005, 0.9981, 0.9034], ["O", 0.6591, 0.914, 0.8214], ["Hf", 0.7602, 0.5271, 0.6009], ["O", 0.2563, 0.1866, 0.782], ["Ti", 0.5063, 0.7413, 0.5202], ["O", 0.5208, 0.0822, 0.8675], ["O", 0.238, 0.8157, 0.8802], ["O", 0.1591, 0.077, 0.8748], ["Ti", 0.2588, 0.687, 0.7477], ["O", 0.295, 0.6771, 0.8134], ["O", 0.556, 0.5238, 0.7107], ["Ti", 0.813, 0.2659, 0.5849], ["Ti", 0.1417, 0.5837, 0.9354], ["O", 0.9977, 0.8107, 0.9178], ["O", 0.5889, 0.5818, 0.6047], ["O", 0.1936, 0.6836, 0.6949], ["Ti", 0.7505, 0.4325, 0.8987], ["O", 0.9098, 0.612, 0.5871], ["Ti", 0.5481, 0.6806, 0.7153], ["Hf", 0.0964, 0.7394, 0.6445], ["Hf", 0.362, 0.2562, 0.6447], ["O", 0.6056, 0.9295, 0.6195], ["O", 0.9823, 0.0287, 0.9182], ["O", 0.7029, 0.1182, 0.5972], ["O", 0.1104, 0.4388, 0.7064], ["O", 0.7713, 0.2776, 0.5338], ["O", 0.9358, 0.7166, 0.6695], ["O", 0.7708, 0.5209, 0.6681], ["O", 0.355, 0.5787, 0.6349], ["O", 0.2733, 0.84, 0.7652], ["O", 0.9461, 0.0868, 0.7174], ["Hf", 0.2919, 0.8233, 0.5801], ["O", 0.4389, 0.7322, 0.9451], ["Hf", 0.0398, 0.4743, 0.584], ["O", 0.5975, 0.6643, 0.4833], ["O", 0.3772, 0.2783, 0.7119], ["O", 0.1982, 0.0451, 0.7302], ["O", 0.6205, 0.8148, 0.547], ["O", 0.4439, 0.8434, 0.8314], ["O", 0.7807, 0.1764, 0.7675], ["Hf", 0.1979, 0.9905, 0.6681], ["O", 0.9722, 0.3249, 0.7568], ["O", 0.3593, 0.91, 0.6893], ["O", 0.997, 0.6141, 0.9477], ["Hf", 0.6556, 0.4001, 0.6758], ["O", 0.1202, 0.0758, 0.626], ["O", 0.513, 0.0102, 0.551], ["O", 0.3671, 0.3377, 0.9812], ["O", 0.7063, 0.6918, 0.728], ["O", 0.2989, 0.9999, 0.8266], ["O", 0.8566, 0.8558, 0.7619], ["O", 0.2858, 0.1985, 0.5905], ["O", 0.8412, 0.5465, 0.8745], ["O", 0.0231, 0.1267, 0.7986], ["O", 0.4183, 0.5949, 0.5166], ["O", 0.6361, 0.1275, 0.9692], ["O", 0.6288, 0.097, 0.69], ["Hf", 0.6982, 0.8201, 0.7752], ["O", 0.6033, 0.6162, 0.9797], ["O", 0.2118, 0.4544, 0.9459], ["Ti", 0.9324, 0.8577, 0.5502], ["Hf", 0.6731, 0.9831, 0.5572], ["Ti", 0.3858, 0.0982, 0.568], ["Hf", 0.5298, 0.609, 0.9264], ["Hf", 0.6212, 0.1609, 0.9072], ["O", 0.9849, 0.9752, 0.5276], ["O", 0.4083, 0.7028, 0.7362], ["Ti", 0.3002, 0.835, 0.8271], ["O", 0.2589, 0.375, 0.6443], ["O", 0.5932, 0.7439, 0.8872], ["O", 0.9291, 0.5495, 0.7449], ["O", 0.8095, 0.7602, 0.8895], ["O", 0.0306, 0.2552, 0.9385], ["Ti", 0.4418, 0.4118, 0.7299], ["O", 0.3058, 0.1217, 0.6728], ["O", 0.5611, 0.837, 0.7417], ["Hf", 0.3119, 0.8353, 0.9375], ["O", 0.39, 0.1489, 0.5156], ["O", 0.1445, 0.5995, 0.7697], ["O", 0.0149, 0.7353, 0.5283], ["Hf", 0.1037, 0.1726, 0.578], ["O", 0.2142, 0.6962, 0.954], ["O", 0.1016, 0.3308, 0.5835], ["O", 0.5903, 0.3166, 0.7272], ["O", 0.7642, 0.2798, 0.6874], ["O", 0.4918, 0.3809, 0.6541], ["Hf", 0.5876, 0.7603, 0.6108], ["O", 0.887, 0.4055, 0.5938], ["O", 0.1366, 0.1544, 0.5133], ["Hf", 0.8515, 0.9281, 0.9077], ["O", 0.9803, 0.7135, 0.8277], ["Hf", 0.3471, 0.3474, 0.917], ["O", 0.4135, 0.4188, 0.5746], ["Hf", 0.2252, 0.5126, 0.6709], ["Ti", 0.9736, 0.8504, 0.8061], ["Ti", 0.7083, 0.6661, 0.8647], ["O", 0.7447, 0.7186, 0.6236], ["Hf", 0.9507, 0.6658, 0.8859], ["O", 0.8302, 0.9097, 0.6766], ["Hf", 0.8421, 0.6262, 0.7057], ["O", 0.42, 0.3922, 0.7839], ["O", 0.1679, 0.7123, 0.5866], ["Ti", 0.8818, 0.6255, 0.5329], ["O", 0.4357, 0.4839, 0.9223], ["O", 0.0433, 0.9248, 0.7614], ["Hf", 0.5574, 0.9163, 0.868], ["O", 0.7679, 0.4436, 0.9508], ["O", 0.9876, 0.8272, 0.6043], ["O", 0.2951, 0.9814, 0.5697], ["O", 0.6395, 0.5337, 0.8863], ["O", 0.1911, 0.5244, 0.5501]]}, "definitions": "The barrier for holes is the channel's valence edge less the insulator's, and that for electrons is the insulator's conduction edge less the channel's. By our own rule, the glass's valence edge passes over one filled level for every 20 anions, which in oxides usually puts it 0.2 to 0.7 eV under the highest, and with nitrogen can put it further. Its conduction edge passes over up to as many empty levels that are spread over fewer than ten atoms.", "run_times": ["r²SCAN and HSE06 on the channel's crystal in our DFT code (8 atoms): 52 s on 16 vCPUs (AMD EPYC).", "melt, quench and vibrations of the glass with PET-MAD, 6 runs (102 atoms): 2,140 to 2,190 s each on 4 vCPUs (AMD EPYC).", "r²SCAN relaxation of the glass in our DFT code, 6 runs (102 atoms): 198 to 529 s each on 16 vCPUs (AMD EPYC, Intel Xeon).", "levels of the glass in our DFT code, once with HSE06 and twice with dielectric-dependent PBE0, 6 runs (102 atoms): 435 to 1,007 s each on 16 vCPUs (AMD EPYC, Intel Xeon).", "melt and quench of the insulator on the channel with PET-MAD, 10 runs (250 atoms): 838 to 1,617 s each on 16 vCPUs (AMD EPYC, Intel Xeon).", "r²SCAN relaxation of the stack in our DFT code, 10 runs (250 atoms): 435 to 1,362 s each on 16 vCPUs (AMD EPYC, Intel Xeon)."]}